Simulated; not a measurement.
{"formula": "AgNbO3", "space_group": "Pm-3m", "property": "dielectric response", "method": {"name": "r²SCAN perturbation theory, at 0 K", "program": "dft", "known_error": "In our tests against measurements, in r²SCAN, electronic permittivities over 5, in transition metals' compounds, were typically 16% too high (12 crystals)."}, "notes": ["The indices and the reflectance, at normal incidence, hold well below the gap and above the vibrations, and the polarisability is by Clausius and Mossotti's relation.", "Tensors have x along a and y in the plane of a and b, and a Born tensor is that of the atom at its site's listed position, with a row for each direction of the field.", "The listed frequencies are harmonic, at Γ and transverse, with each degenerate set given once, and a negative one is imaginary. Stability away from Γ wasn't calculated.", "The remaining notes are on the crystal's structure and ground state.", "A real form can lie above another if it is made at high pressure or temperature. DFT can also misrank two forms, as r²SCAN puts rutile above anatase, and hcp Co above bcc.", "r²SCAN puts Cu's and Ag's filled d levels too high, so such a compound's gap is typically 0.8 to 1.5 eV too narrow, and can close."], "values": {"static_permittivity": null, "electronic_permittivity": 6.75, "ionic_permittivity": null, "refractive_index": 2.6, "principal_refractive_indices": [2.598, 2.598, 2.598], "birefringence": 0.0, "reflectance_below_the_gap": 0.197, "electronic_polarisability_Å3_per_formula_unit": 9.75, "static_permittivity_tensor": null, "electronic_permittivity_tensor": [[6.75, 0, 0], [0, 6.75, 0], [0, 0, 6.75]], "born_charges_e": [{"site": "Ag", "mean": 1.51}, {"site": "Nb", "mean": 9.52}, {"site": "O", "mean": -3.68, "tensor": [[-7.36, 0, 0], [0, -1.84, 0], [0, 0, -1.84]]}], "infrared_active_frequencies_cm-1": [-192, 75, 500], "permittivity_that_each_adds": null, "other_optical_frequencies_cm-1": [149], "highest_polar_longitudinal_frequency_cm-1": 800}, "structure": {"cell": {"a": 3.961}, "sites": [["Ag", "1a", 0, 0, 0], ["Nb", "1b", 0.5, 0.5, 0.5], ["O", "3c", 0, 0.5, 0.5]], "relaxed_in": "r²SCAN", "starting_structure": "a calculated one from the Materials Project"}, "ground_state": {"method": "r²SCAN", "program": "dft", "energy_above_hull_meV_per_atom": 45, "magnetic_order": "none"}, "notes_on_the_results": {"notes": ["The static permittivity is too unsure to count as a result. A vibration at Γ is imaginary, at 192i cm⁻¹, so in r²SCAN the crystal would distort, unless zero-point motion or heat holds it. The ions' response holds only at a minimum. Moving the atoms along the vibration at 192i cm⁻¹ would lower the space group to P4mm, R3m or Amm2, or further, depending on how its components are combined. From the electrons and the real vibrations alone, the static permittivity would be 12.1. That leaves out a polar vibration that came out imaginary or at zero, so a real crystal's value may be far higher for a field along that vibration's dipole.", "The lowest optical vibration's kinetic energy is 69% O and 30% Nb, and the highest one's 100% O.", "The structure's symmetry forbids piezoelectricity.", "The remaining notes are on the crystal's structure and ground state.", "The crystal lies 45 meV per atom above another structure of this formula, one built by analogy in space group C2/m.", "Another structure of this formula, a measured one (COD 1100916) in space group Pbcm, lies 29 meV per atom below the crystal."]}, "run_times": {"this_property": ["r²SCAN DFPT Γ-point phonons, permittivity and Born charges with their ground state (5 atoms, 256 k-points, further k-points of its own for the field's response): 20 s on 4 vCPUs (AMD EPYC)."]}}